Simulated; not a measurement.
{"formula": "La3ZnN", "space_group": "Pnma", "property": "Bader charges", "method": {"name": "r²SCAN+rVV10, with Bader's analysis of the density", "program": "our DFT code", "known_error": "In our tests on over 100 crystals, our DFT code's and VASP's mean charges of an element differed by 0.01 e in the median, and by about 0.3 e at most, in perchlorates, where our DFT code's match a calculation with all the electrons."}, "notes": ["A Bader charge is not an oxidation state: in a salt it's usually smaller, and in an alloy it also counts how the atoms share the space.", "Our own script averages the atoms' charges, and gives any maximum of the density on a bond between two like atoms of a non-metal or metalloid to those atoms.", "Electrons between the atoms, as in an electride, count as an atom's unless the density has a maximum there."], "values": {"mean_charges_e": {"La": 1.2, "Zn": -1.75, "N": -1.84}, "mean_basin_volumes_Å3": {"La": 25.8, "Zn": 34.9, "N": 15.2}}, "structure": {"cell": {"a": 7.223, "b": 10.032, "c": 7.036}, "sites": [["La", "4c", 0.0098, 0.25, 0.0902], ["La", "8d", 0.2349, 0.0434, 0.7331], ["Zn", "4c", 0.4818, 0.25, 0.9828], ["N", "4a", 0, 0, 0]], "relaxed_in": "r²SCAN+rVV10", "starting_structure": "a calculated one from the Open Quantum Materials Database"}, "ground_state": {"method": "r²SCAN+rVV10", "program": "our DFT code", "energy_above_hull_meV_per_atom": 0, "magnetic_order": "none"}, "run_times": {"this_property": ["Our DFT code, r²SCAN+rVV10 single point with Bader charges (20 atoms, 200 k-points): 35 s on 16 vCPUs (Intel Xeon)."]}}